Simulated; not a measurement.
{"formula": "CsPbCo2Cl8", "space_group": "R-3", "property": "relaxed structure and formation energy", "method": {"name": "r²SCAN+U+rVV10 (U = 2.3 eV on Co)", "program": "dft", "known_error": "On oxides and halides with a U in our tests, it missed measured formation enthalpies by 0.03 eV per atom and volumes by 2% on average. Its competing phases and elements may have used any of our builds. Put on one zero, their energies agreed within 0.13 meV per atom in nine of ten, but about one magnetic run in fifty ended in another state."}, "notes": ["A learned potential took the relaxation's first steps, and DFT finished it. No distortion of lower symmetry was looked for, except any that an order of spins or orbitals brings, so the crystal may be unstable against one.", "The values with spin–orbit coupling rest on a further run, with no atom moved and the spins started along c. All the others leave it out. In our tests on four compounds of Pb, formation energies lay 0.12 eV per atom below measured enthalpies on average without the coupling, and 0.03 below with it.", "The hull is built from a list of measured and predicted phases of these elements, in the same method. Most of those were relaxed by a learned potential and then loosely by DFT, which in a few left the potential's cell as it was.", "The energies of the metals with a U, and of O₂, F₂ and Cl₂, each have a shift that is fitted to measured formation enthalpies.", "The states at the Fermi level are averaged over about 0.1 eV.", "A label such as Cl1 counts that element's sites, in the structure's order.", "The formation energy is relative to bcc Cs, fcc Pb, Co's fitted energy and Cl₂'s fitted energy.", "Our list of phases has no other structure of this formula, so none was compared.", "r²SCAN+U+rVV10 can choose the wrong magnetic order, or give one to a crystal that really has none."], "caution": "Some of these results are doubtful; see the notes after them.", "structure": {"cell": {"a": 6.454, "c": 27.581}, "sites": [["Cs", "3a", 0, 0, 0], ["Pb", "3b", 0, 0, 0.5], ["Co", "6c", 0, 0, 0.2512], ["Cl", "6c", 0, 0, 0.331], ["Cl", "18f", -0.0107, 0.349, 0.4426]], "relaxed_in": "r²SCAN+U+rVV10 (U = 2.3 eV on Co)", "before_relaxation": {"source": "a calculated one from the Alexandria database", "space_group": "R-3", "cell": {"a": 6.657, "c": 29.578}, "sites": [["Cs", "3a", 0, 0, 0], ["Pb", "3b", 0, 0, 0.5], ["Co", "6c", 0, 0, 0.2493], ["Cl", "6c", 0, 0, 0.3229], ["Cl", "18f", 0.0082, 0.3592, 0.4418]]}}, "values": {"formation_energy_eV_per_atom": -1.213, "energy_above_hull_meV_per_atom": 95, "band_gap_eV": 0.0, "states_at_fermi_level_per_eV_per_atom": 0.4, "unenhanced_sommerfeld_coefficient_mJ_per_K2_per_mol_of_atoms": 0.95, "density_g_per_cm3": 3.71, "volume_Å3_per_atom": 27.64, "magnetic_order": "ferromagnetic", "kind_of_order_is_decided_in_this_method": false, "net_moment_μB_per_formula_unit": 6.71, "formation_energy_with_spin_orbit_eV_per_atom": -1.189, "band_gap_with_spin_orbit_eV": 0.0, "states_at_fermi_level_with_spin_orbit_per_eV_per_atom": 0.4, "dimensions_of_bonding": 3, "is_polar": false, "nearest_neighbours_Å": {"Co–Cl": 2.2, "Pb–Cl": 2.78, "Cs–Cl": 3.63}, "neighbours": {"Cs": "12 Cl (6 at 3.63 and 6 at 3.73 Å) [CsCl₁₂ cuboctahedron]", "Pb": "6 Cl at 2.78 Å [PbCl₆ octahedron]", "Co": "4 Cl (1 at 2.20 and 3 at 2.27 Å) [CoCl₄ tetrahedron]", "Cl1": "1 Co at 2.20 Å and 3 Cs at 3.73 Å", "Cl2": "1 Co at 2.27 Å, 1 Pb at 2.78 Å (Co–Cl–Pb 121°) and 1 Cs at 3.63 Å"}, "lowest_mixture_of_other_formulas": [{"formula": "CoCl2", "space_group": "R-3m", "share_of_atoms": 0.5, "formation_energy_eV_per_atom": -1.06, "structure_is_from": "the Materials Project"}, {"formula": "Cs2PbCl6", "space_group": "Fm-3m", "share_of_atoms": 0.375, "formation_energy_eV_per_atom": -1.614, "structure_is_from": "the Materials Project"}, {"formula": "PbCl2", "space_group": "Pnma", "share_of_atoms": 0.125, "formation_energy_eV_per_atom": -1.389, "structure_is_from": "the Materials Project"}], "energy_above_that_mixture_meV_per_atom": 95}, "notes_on_the_results": {"notes": ["Another state ties with parallel spins, which are shown by convention.", "Through its 6 Cl, Pb shares corners with 6 Co. Through its 4 Cl, Co shares corners with 3 Pb. That count leaves out Cs.", "The magnetic order is undecided, since the lowest states are too close to rank with confidence.", "Occupations of the d shells' natural orbitals, out of 1 for each spin, with U = 2.3 eV on Co: Co, majority 1.00 × 2, 0.99 × 3 and minority 0.95 × 2, 0.15, 0.12 × 2.", "The electrons with a U may settle in several states, and this is the lowest that a search found in this cell.", "Its Fermi level lies about 0.2 eV below a gap of about 2.7 eV, with 1 hole between them for every 12 atoms.", "The crystal comes out as a metal with its U, which suits insulators: a U favours moments, and an order of charges or orbitals that would open a gap can be missed."]}, "run_times": {"relaxation_and_ground_state": ["The learned potential PET-OMat, first guess at the structure, which DFT may not use (12 atoms): 8 s on 4 vCPUs (AMD EPYC).", "r²SCAN+U+rVV10 single point, 2 runs (12 atoms, 32 k-points, spin-polarised): 1.9 to 22 min each on 4 vCPUs (Intel Xeon).", "r²SCAN+U+rVV10 search for the lowest filling of the orbitals, 2 runs (12 atoms, spin-polarised, light settings): 45 s (12 k-points) and 11 min (16 k-points) on 4 vCPUs (Intel Xeon).", "r²SCAN+U+rVV10 single point, 4 runs (12 atoms, spin-polarised): from 18 s (18 k-points, light settings) to 3.1 min (32 k-points) on 4 vCPUs (Intel Xeon), summing to 5.6 min.", "r²SCAN+U+rVV10 single point, 14 runs: from 8 s (12 atoms, 32 k-points, spin-polarised) to 2.9 min (24 atoms, 192 k-points, spin-polarised) on 16 vCPUs, summing to 8.6 min.", "r²SCAN+U+rVV10 relaxation, 4 runs (12 atoms, spin-polarised): from 45 s (384 k-points, 2 steps) to 2.1 min (140 k-points, 4 steps) on 16 vCPUs, summing to 4.9 min.", "r²SCAN+U+rVV10 single point with band energies, 2 runs (12 atoms, 384 k-points, spin-polarised): 58 s (bands at 52 k-points) and 62 s (bands at 334 k-points) on 16 vCPUs.", "r²SCAN+U+rVV10 single point with density of states (12 atoms, 75 k-points, 600-point k-mesh for the density of states, spin-polarised): 36 s on 16 vCPUs (Intel Xeon).", "r²SCAN+U+rVV10+SOC single point with density of states (12 atoms, 75 k-points, 600-point k-mesh for the density of states): 2.6 min on 16 vCPUs (Intel Xeon).", "Together these used 7.7 vCPU-hours."]}}